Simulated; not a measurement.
{"formula": "Te2O5", "space_group": "P2_1", "property": "effective masses", "method": {"name": "r²SCAN without spin–orbit coupling or phonons, as the bare bands' conductivity masses, averaged over each edge's carriers at 300 K", "program": "The DFT code and BoltzTraP2 26.3.1"}, "notes": ["A carrier's mass is the harmonic mean over directions.", "The distance to the next band is the least at one k-point, among the states within 0.1 eV of the edge.", "Coordinates of k are in the reciprocal axes of the conventional cell.", "The remaining notes are on the crystal's structure and ground state.", "The gap in r²SCAN is typically 20 to 30% too narrow, by our tests."], "caution": "Some of these results are doubtful; see the notes after them.", "structure": {"cell": {"a": 5.411, "b": 4.73, "c": 8.028, "beta": 103.82}, "sites": [["Te", "2a", 0.1379, 0, 0.3785], ["Te", "2a", 0.2562, 0.3864, 0.0106], ["O", "2a", 0.0335, 0.6474, 0.0966], ["O", "2a", 0.1222, 0.347, 0.4884], ["O", "2a", 0.1676, 0.5795, 0.7931], ["O", "2a", 0.333, 0.2075, 0.2237], ["O", "2a", 0.4694, 0.1466, 0.9084]], "relaxed_in": "r²SCAN", "starting_structure": "a measured one from the Crystallography Open Database"}, "values": {"electron_mass_mₑ": 1.2, "electron_masses_by_direction_mₑ": {"at 7° from a": 0.56, "along b": 1.7, "at 7° from the normal to the ab plane": 4.3}, "electron_density_of_states_mass_mₑ": 1.5, "effective_density_of_conduction_states_at_300_K_per_cm3": 4.5e+19, "conduction_bottom_at": "zone-boundary point k = (0, 0, 0.5)", "distance_to_the_next_conduction_band_eV": 2.07, "hole_mass_mₑ": 3.8, "hole_masses_by_direction_mₑ": {"along b": 2.2, "at 36° from c": 4.5, "at 36° from the normal to the bc plane": 8.7}, "hole_density_of_states_mass_mₑ": 5.3, "effective_density_of_valence_states_at_300_K_per_cm3": 3.1e+20, "valence_top_at": "near k = (0.42, 0, 0.08)", "distance_to_the_next_valence_band_eV": 0.15}, "ground_state": {"method": "r²SCAN", "program": "dft", "energy_above_hull_meV_per_atom": 0, "magnetic_order": "none"}, "notes_on_the_results": {"on_the_method": {"known_error": "We have no test on bands as narrow as its holes', whose masses depend strongly on the functional, and whose real carriers often hop as small polarons, while in our tests the electrons' masses of 12 semiconductors were 8% off HSE06's."}}, "run_times": {"this_property": ["r²SCAN single point with band energies, 5 runs (14 atoms, 48 k-points): from 16 s (bands at 84 k-points) to 39 s (bands at 320 k-points) on 16 vCPUs, summing to 2.7 min.", "r²SCAN single point with band energies (14 atoms, 48 k-points, bands at 1 k-point): 17 s on 4 vCPUs (Intel Xeon).", "BoltzTraP2, band interpolation and Boltzmann transport (14 atoms, 3 bands, 590 irreducible k-points): 5 s on 4 vCPUs (AMD EPYC).", "Together these used 45 vCPU-minutes."]}}